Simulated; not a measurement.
{"formula": "KAs2Se4", "space_group": "P-1", "property": "band gap", "method": {"name": "HSE06, without phonons or spin–orbit coupling, but for the values that name the coupling", "program": "dft", "known_error": "In our tests on 150 semiconductors to which it gave 1 to 4 eV, HSE06 missed the measured gap by 0.3 eV on average, and was up to about 1 eV too narrow in ionic ones."}, "notes": ["HSE06's band edges were sought on its k-mesh, at points where the ground state's bands lie at or near their edges, and where its own levels pointed to a narrower gap. So a place that symmetry doesn't fix is usually taken from those bands, and is only rough.", "Coordinates of k are in the reciprocal axes of the conventional cell."], "structure": {"cell": {"a": 6.508, "b": 6.538, "c": 9.172, "alpha": 85.43, "beta": 80.33, "gamma": 76.58}, "sites": [["K", "2i", 0.1743, 0.1922, 0.0692], ["As", "2i", 0.1854, 0.1473, 0.5511], ["As", "2i", 0.3996, 0.5886, 0.3278], ["Se", "2i", 0.0619, 0.6812, 0.2344], ["Se", "2i", 0.1462, 0.7973, 0.6138], ["Se", "2i", 0.4093, 0.5987, 0.9029], ["Se", "2i", 0.4811, 0.0892, 0.7278]], "relaxed_in": "r²SCAN+rVV10", "starting_structure": "a calculated one from the Open Quantum Materials Database"}, "values": {"band_gap_eV": 1.78, "gap_type": "indirect", "valence_top_at": "near k = (0.05, −0.01, 0.42)", "conduction_bottom_at": "near k = (0.38, 0.46, 0.56)", "least_direct_gap_eV": 2.15, "least_direct_gap_at": "near k = (0.17, −0.04, 0.38)", "band_gap_with_spin_orbit_eV": 1.76}, "ground_state": {"method": "r²SCAN+rVV10", "program": "dft", "energy_above_hull_meV_per_atom": 0, "band_gap_eV": 1.3, "magnetic_order": "none"}, "notes_on_the_results": {"notes": ["The gap with spin–orbit coupling is HSE06's, less the 0.02 eV that the coupling takes from the gap in r²SCAN on this structure."]}, "run_times": {"this_property": ["HSE06 single point with band energies (14 atoms, 48 k-points, bands at 11 k-points): 44 s on 32 vCPUs (Intel Xeon).", "r²SCAN single point (14 atoms, 32 k-points): 19 s on 4 vCPUs (Intel Xeon).", "r²SCAN single point (14 atoms, 112 k-points): 7 s on 16 vCPUs (AMD EPYC).", "r²SCAN single point with band energies, 3 runs (14 atoms, 32 k-points): from 6 s (bands at 45 k-points) to 28 s (bands at 113 k-points) on 16 vCPUs, summing to 41 s.", "r²SCAN single point with band energies (14 atoms, 32 k-points, bands at 15 k-points): 27 s on 4 vCPUs (Intel Xeon).", "r²SCAN+SOC single point with band energies (14 atoms, 32 k-points, with a search for the band edges over many further k-points): 21 s on 16 vCPUs (AMD EPYC).", "Together these used 45 vCPU-minutes.", "Of these, the runs added for a study of the band edges with spin–orbit coupling (methods run: r²SCAN, r²SCAN+SOC) used 21 vCPU-minutes.", "A calculation may also rest on runs that weren't added for it."]}}